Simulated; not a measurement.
{"formula": "CaMn2O4", "space_group": "Pbcm", "property": "magnetic ground state among collinear orders", "method": {"name": "r²SCAN+U (U = 1.7 eV on Mn)", "program": "dft", "known_error": "On oxides and halides with a U in our tests, it told rightly whether a magnet has a net moment or is an antiferromagnet in 158 of 184, missed measured ordered moments by 0.3 μB on average, and gave an order to 10 of 11 that really have none. Its competing phases and elements may have used one too. Put on one zero, their energies agreed within 0.13 meV per atom in nine of ten, but about one magnetic run in fifty ended in another state."}, "notes": ["The moments are spins alone, and a site's is that within a sphere whose radius is about 0.4 of its atom's shortest bond.", "A label such as O3 counts that element's sites, in the structure's order.", "In our tests on oxides, the gap in r²SCAN with a U missed measured ones by 0.5 eV on average, and was about as often too wide as too narrow."], "caution": "Some of these results are doubtful; see the notes after them.", "values": {"magnetic_order": "antiferromagnetic", "kind_of_order_is_decided_in_this_method": true, "net_moment_μB_per_formula_unit": 0.0, "site_moments_μB": {"Mn": [3.3, -3.3], "O3": [0.03, -0.03]}, "list_of_orders": [{"order": "the ground state's order (spins opposed in all of the Mn–Mn pairs at 2.92 Å, all at 3.09 Å, all at 3.51 Å and none at 4.42 Å)", "energy_meV_per_magnetic_atom": -29}, {"order": "spins opposed in all of the Mn–Mn pairs at 2.92 Å, none at 3.09 Å, all at 3.51 Å and none at 4.42 Å", "energy_meV_per_magnetic_atom": -26}, {"order": "spins opposed in all of the Mn–Mn pairs at 2.92 Å, all at 3.09 Å, none at 3.51 Å and none at 4.42 Å", "energy_meV_per_magnetic_atom": -23}, {"order": "spins opposed in all of the Mn–Mn pairs at 2.92 Å, none at 3.09 Å, none at 3.51 Å and none at 4.42 Å", "energy_meV_per_magnetic_atom": -19.1}, {"order": "spins opposed in all of the Mn–Mn pairs at 2.92 Å, none at 3.09 Å, all at 3.51 Å and all at 4.42 Å", "energy_meV_per_magnetic_atom": -6.3}, {"order": "parallel spins", "energy_meV_per_magnetic_atom": 0}]}, "structure": {"cell": {"a": 3.162, "b": 9.994, "c": 9.696}, "sites": [["Ca", "4d", 0.1815, 0.1478, 0.25], ["Mn", "8e", 0.2984, 0.6126, 0.5684], ["O", "4c", 0.093, 0.25, 0], ["O", "4d", 0.3099, 0.8152, 0.25], ["O", "8e", 0.3015, 0.5275, 0.1079]], "relaxed_in": "r²SCAN+U (U = 1.7 eV on Mn)", "starting_structure": "a measured one from the Crystallography Open Database"}, "measured": ["The measured magnetic order is antiferromagnetic (quoted by Hirai et al., arXiv:1211.1667, 2012).", "A real order can be non-collinear, or repeat over a longer distance than any of the few arrangements that are calculated."], "ground_state": {"method": "r²SCAN+U", "program": "dft", "energy_above_hull_meV_per_atom": 0}, "notes_on_the_results": {"notes": ["By their coarse meshes of k-points, the list's energies can be several meV off.", "Spins are opposed in all of the Mn–Mn pairs at 2.91 Å and in all at 3.05 Å. The pairs that O bridges at over 140° are Mn–O–Mn at 4.39 Å (167°), all parallel.", "This is the lowest state found from 38 collinear starts. The list's distances and energies, per Mn, are from rougher runs with fewer k-points, on the structure relaxed from parallel spins. With the two compared states relaxed and with the full k-points, this state lies 33 meV per Mn below parallel spins. The list leaves out further states, from −16.5 up.", "The electrons with a U may settle in several states, and this is the lowest that a search found in this cell."]}}